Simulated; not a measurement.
{"formula": "Pd2Pt3Au", "space_group": "C2/m", "property": "Mössbauer parameters", "of": {"nucleus": "197Au"}, "method": {"name": "r²SCAN", "program": "dft", "known_error": "Those of linear gold(I) were 11 to 38% too small, and those of square-planar gold(III) up to 1.9 mm/s off, most of all where the measured one is near zero."}, "notes": ["Spin–orbit coupling is left out, which can move the gradients at and beside Pt and Au. In our tests it moved some heavy elements' by next to nothing, and Bi's in Bi₂Se₃ by over half."], "values": {"sites": {"Au": {"isomer_shift_mm_per_s": null, "quadrupole_splitting_mm_per_s": 0.12, "Vzz_1e21_V_per_m2": 1.12, "asymmetry": 0.46, "Vzz_axis": "at 33° to its shortest bond (to Pd)"}}}, "structure": {"cell": {"a": 11.888, "b": 3.949, "c": 8.855, "beta": 116.53}, "sites": [["Pd", "4i", 0.041, 0, 0.3699], ["Pd", "4i", 0.2926, 0, 0.628], ["Pt", "4i", 0.124, 0, 0.1229], ["Pt", "4i", 0.2089, 0, 0.8767], ["Pt", "4i", 0.4577, 0, 0.123], ["Au", "4i", 0.3745, 0, 0.3783]], "relaxed_in": "r²SCAN", "starting_structure": "a calculated one from the Alexandria database"}, "ground_state": {"method": "r²SCAN", "program": "dft", "energy_above_hull_meV_per_atom": 44, "magnetic_order": "none"}, "notes_on_the_results": {"notes": ["The parameters are for atoms at rest. Velocities are for the γ ray of 77.3 keV. The splitting has the sign of eQVzz, for the ground level's tabulated quadrupole moment Q of +547 mb (Stone, IAEA, INDC(NDS)-0833, 2021).", "At Au the isomer shift comes out as +0.49 mm/s.", "At Au, a coarser mesh of k-points changes the quadrupole splitting by 0.01 mm/s.", "By Löwdin's projections in the DFT code, Au's d orbitals hold 9.69 electrons, and dxy + dx²−y² − (dxz + dyz)/2 − dz² is +0.02, with z along the axis of Vzz. These counts move charge from anions to cations, so they compare only between sites with like neighbours, and to about 0.03 electron. A positive imbalance makes Vzz more positive, but uneven p orbitals, which aren't counted, often outweigh it.", "The isomer shift is against a source in Pt, from the density at the nucleus by a straight line that is fitted to the measured shifts of 12 sites. It misses those by nearly a fifth of their range, so the shift isn't given as a value."]}, "run_times": {"this_property": ["r²SCAN single point with electric field gradients (12 atoms, 1,152 k-points): 38 s on 16 vCPUs (Intel Xeon).", "r²SCAN single point with electric field gradients on a coarser k-mesh as a check (12 atoms, 525 k-points): 99 s on 4 vCPUs (Intel Xeon).", "r²SCAN single point (12 atoms, 525 k-points): 53 s on 16 vCPUs (Intel Xeon).", "Together these used 31 vCPU-minutes."]}}